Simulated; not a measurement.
{"formula": "BiSbTe3", "space_group": "R3m", "property": "self-trapping of a carrier as a small polaron", "of": {"carrier": "hole"}, "method": {"name": "r²SCAN+rVV10 supercell at one k-point, searched from several distortions in PBEsol, with the carrier's self-interaction avoided by taking its energy from an orbital of the distorted, neutral cell and its forces from a run with a twentieth of it", "program": "VASP 6.6.1, with our DFT code for the permittivities", "known_error": "In 34 cases in oxides and halides, of which only three were free holes, it agreed with measurement on whether a carrier traps itself."}, "notes": ["A starting distortion around a single atom was calculated for Te, Bi and Sb.", "Only a few of the crystal's bonds and sites were distorted, so a trap elsewhere isn't ruled out.", "The values leave out spin–orbit coupling.", "The remaining notes are on the crystal's structure and ground state.", "Without spin–orbit coupling, the gap in r²SCAN+rVV10 of a compound of Pb, Bi or Po can be far wider than the real one, as it is in PbTe and Bi₂Te₃.", "With spin–orbit coupling a gap in r²SCAN+rVV10 is usually too narrow, so it needn't be nearer the real one than the gap without."], "values": {"trapping_energy_eV": 0.0}, "structure": {"cell": {"a": 4.338, "c": 31.251}, "sites": [["Bi", "3a", 0, 0, 0], ["Sb", "3a", 0, 0, 0.2046], ["Te", "3a", 0, 0, 0.3893], ["Te", "3a", 0, 0, 0.6006], ["Te", "3a", 0, 0, 0.8181]], "relaxed_in": "r²SCAN+rVV10", "starting_structure": "a calculated one from the Materials Project"}, "ground_state": {"method": "r²SCAN+rVV10", "program": "our DFT code", "energy_above_hull_meV_per_atom": 2, "magnetic_order": "none"}, "notes_on_the_results": {"notes": ["The supercell has 50 atoms, and its images lie 11.5 Å apart. In that cell, at one mean-value k-point, away from Γ, VASP relaxed seven starting distortions with PBEsol, in which none bound the hole, and then the likeliest of them with r²SCAN+rVV10. In r²SCAN+rVV10, at that k-point, the undistorted cell's highest filled orbital is 75% on Te, 16% on Sb and 9% on Bi, counting only what lies within spheres about the atoms.", "No self-trapped hole was found. From the likeliest starting structure it spread too far to count as localised in both functionals, even when the forces that it exerts on the atoms were artificially increased. So the trapping energy is given as 0. A large polaron, wider than the cell, isn't ruled out."]}, "run_times": {"this_property": ["Our DFT code, r²SCAN single point, 2 runs (5 atoms): 9 s (64 k-points) and 10 s (338 k-points) on 4 vCPUs.", "Our DFT code, r²SCAN single point with band energies, 3 runs (5 atoms, 144 k-points): from 8 s (bands at 14 k-points) to 15 s (bands at 88 k-points) on 4 vCPUs (AMD EPYC), summing to 31 s.", "Our DFT code, r²SCAN DFPT permittivity and Born charges with their ground state (5 atoms, 50 k-points): 2.5 min on 4 vCPUs (AMD EPYC).", "Our DFT code, r²SCAN DFPT Γ-point phonons with their ground state (5 atoms, 50 k-points): 6.8 min on 4 vCPUs (Intel Xeon 6975P-C)."]}}